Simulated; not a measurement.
{"formula": "Ca3ReO6", "space_group": "P2_1/c", "property": "altermagnetism and spin splitting", "method": {"name": "r²SCAN", "program": "dft", "known_error": "Its classing of a given order agreed with a second analysis for all 137 antiferromagnets in our tests, so it is as sure as the calculated order and structure."}, "notes": ["These values belong to the calculated collinear order, which may well not be the real one, and another order would have others.", "In the calculated order, spins are opposed in all of the Re–Re pairs at 5.50 Å and in none at 5.64 Å. The real crystal's pattern can be another.", "The values leave out spin–orbit coupling.", "The remaining notes are on the crystal's structure and ground state.", "A real form can lie above another if it is made at high pressure or temperature. DFT can also misrank two forms, as r²SCAN puts rutile above anatase, and hcp Co above bcc.", "The magnetic orders were compared without spin–orbit coupling, which is strong on Re, and can change which is lowest.", "r²SCAN can choose the wrong magnetic order, or give one to a crystal that really has none."], "caution": "The crystal's structure or ground state is in some doubt; see the notes after the results.", "values": {"is_altermagnet": false, "largest_spin_moment_within_a_sphere_μB": 0.41, "best_other_order_less_best_altermagnet_meV_per_magnetic_atom": -15}, "structure": {"cell": {"a": 5.496, "b": 5.809, "c": 9.677, "beta": 124.21}, "sites": [["Ca", "2a", 0, 0, 0], ["Ca", "4e", 0.2597, 0.0598, 0.7464], ["Re", "2d", 0.5, 0, 0.5], ["O", "4e", 0.1606, 0.0543, 0.2737], ["O", "4e", 0.2641, 0.6701, 0.0464], ["O", "4e", 0.4028, 0.2208, 0.071]], "relaxed_in": "r²SCAN", "starting_structure": "a calculated one from the Materials Project"}, "ground_state": {"method": "r²SCAN", "program": "dft", "energy_above_hull_meV_per_atom": 6, "magnetic_order": "antiferromagnetic", "kind_of_order_is_decided_in_this_method": false}, "notes_on_the_results": {"notes": ["It isn't an altermagnet, since a translation takes one spin's atoms to the other's, which makes the two spins' bands the same at every k-point. Of the orders that were searched, the best altermagnet lies 15 meV per Re higher. That compares the best order of each sort on the structure and k-points of the search's rougher runs, and so leaves out what each gains by relaxing.", "The remaining notes are on the crystal's structure and ground state.", "The crystal lies 6 meV per atom above another structure of this formula, one from OQMD in space group R-3.", "The magnetic order is undecided, since the lowest states are too close to rank with confidence.", "The gap depends on the order: in r²SCAN and on the same k-points, another state, with a net moment of 1.0 μB per formula unit, has no gap.", "The ground state's band edges weren't searched for again with spin–orbit coupling, so its gap with that may be too wide.", "Without a U, the gap in r²SCAN of a compound with moments on an open d shell can be several times too narrow."]}}